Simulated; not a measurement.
{"material": "amorphous Si₈₈B₆Ca₆ oxynitride with 68% N", "nominal_atomic_percent": {"B": 2.47, "Ca": 2.47, "N": 39.96, "O": 18.81, "Si": 36.28}, "how_its_cells_were_made": "The learned potential PET-MAD-S 1.6 cooled 6 melts of about 102 atoms (starting temperature 4000 to 4300 K) at 110 to 120 K/ps, with its pressure corrected to DFT's, to 45% of their starting temperature, and then to 300 K in a few ps. VASP, in r²SCAN+rVV10 without spin, then relaxed each glass's atoms and volume at 0 K. Springs kept the hot anions from pairing. So fast a quench leaves more disorder than a real glass has, and the composition may really crystallise or unmix.", "cell": "Number 3 of 6. One cell's values scatter about the glass's.", "atoms_in_the_cell": {"B": 2, "Ca": 3, "N": 40, "O": 18, "Si": 36}, "structure": {"method": "A learned potential's quench, last relaxed in r²SCAN+rVV10 by our DFT code.", "cubic_cell_side_angstrom": 10.432, "positions_angstrom": {"B": [[0.37, 9.42, 4.9], [2.19, 4.7, 0.17]], "Ca": [[1.09, 2.14, 9.63], [3.57, 5.03, 4.95], [8.05, 8.59, 3.64]], "N": [[7.89, 5.78, 5.3], [8.22, 9.26, 7.8], [7.73, 6.38, 2.61], [2.34, 3.64, 3.68], [10.25, 8.64, 9.93], [8.76, 1.56, 7.51], [3.52, 9.6, 3.11], [9.56, 10.17, 5.19], [9.27, 1.45, 0.15], [7.34, 5.42, 8.18], [2.43, 6.1, 0.08], [10.01, 4.82, 3.56], [5.93, 4.35, 6.09], [10.42, 6.58, 1.23], [3.27, 7.22, 5.15], [1.82, 5.66, 7.9], [7.03, 0.21, 9.78], [0.22, 9.78, 7.66], [9.7, 6.92, 7.9], [7.42, 3.64, 3.57], [2.19, 8.5, 1.18], [1.29, 0.23, 0.55], [0.5, 6.49, 5.55], [0.93, 2.22, 7.21], [8.15, 7.03, 10.3], [4.53, 10.19, 0.9], [5.73, 8.1, 3.79], [8.83, 4.09, 1.31], [9.9, 4.47, 6.58], [2.31, 8.48, 8.71], [7.56, 2.99, 9.59], [1.16, 4.17, 1.11], [3.4, 3.39, 6.88], [1.7, 9.3, 5.62], [6.76, 1.92, 1.53], [2.8, 1.31, 4.92], [4.46, 9.58, 5.64], [5.32, 5.39, 3.65], [5.42, 7.42, 1.42], [2.99, 0.56, 7.5]], "O": [[6.61, 9.77, 2.07], [9.6, 2.37, 5.07], [5.27, 3.56, 8.53], [0.49, 8.48, 3.91], [1.95, 6.13, 2.87], [2.68, 3.82, 9.61], [6.1, 5.28, 0.0], [5.45, 9.81, 7.94], [5.78, 7.12, 6.37], [4.96, 2.29, 3.61], [9.79, 4.91, 9.49], [6.08, 7.95, 9.31], [5.4, 1.61, 6.63], [9.29, 9.24, 1.67], [2.82, 1.49, 2.13], [7.49, 1.07, 4.02], [4.08, 5.88, 8.45], [9.91, 1.01, 2.74]], "Si": [[1.72, 6.93, 1.44], [4.82, 7.92, 5.25], [6.04, 6.64, 2.84], [1.44, 9.08, 10.22], [6.78, 5.83, 6.63], [9.7, 8.54, 8.36], [6.55, 2.22, 3.2], [3.16, 10.07, 4.68], [9.12, 1.13, 4.18], [3.1, 4.53, 8.15], [5.12, 3.16, 6.95], [1.9, 9.63, 7.4], [8.13, 1.44, 9.15], [9.6, 5.39, 5.12], [6.54, 4.3, 9.22], [2.4, 1.94, 6.52], [9.91, 2.76, 6.63], [2.73, 6.79, 8.91], [1.67, 7.57, 4.9], [1.23, 4.56, 2.9], [6.38, 6.93, 0.12], [2.93, 10.32, 1.61], [8.44, 4.84, 2.76], [5.09, 8.98, 2.3], [8.11, 2.69, 0.75], [10.05, 0.3, 1.24], [6.13, 0.4, 0.86], [0.37, 5.83, 7.14], [4.6, 0.2, 6.93], [6.73, 9.32, 8.73], [8.71, 6.07, 8.97], [6.56, 4.73, 4.52], [3.23, 2.25, 3.5], [9.4, 7.83, 0.74], [10.12, 4.98, 0.65], [9.23, 10.43, 6.94]]}}, "density": {"method": "The volume that VASP's r²SCAN+rVV10 gave after the learned potential's quench.", "known_error": "It was 4% from the measured density (root mean square) in 45 oxide glasses and dense films.", "g_per_cm3": 2.93}, "thermal_conductivity": {"method": "Calculated by the harmonic theory of Allen and Feldman, in r²SCAN+rVV10 without spin, by our plane-wave PAW DFT code. That relaxed the cell's atoms again at its volume, to 0.003 eV/Å, and found its force constants by perturbation theory, at 500 eV and Γ. They were interpolated to 4×4×4 wavevectors, with the long-ranged forces of the Born charges. A mode's diffusivity sums its couplings to the others by the heat flux, and we gave that sum's delta function a Gaussian's standard deviation of 1.8 meV, which is four spacings of the lower half of the modes. The modes have Bose–Einstein statistics, and the structure is frozen at every temperature. Anharmonicity, the long free paths of sound waves, any electrons' heat and a film's interfaces are left out.", "known_error": "It usually reads low, and it failed its check on films. For about 55 bulk oxide glasses at room temperature, it gave a median 0.8 of the measured value, and 0.65 to 1.1 for eight in ten. About a quarter of those were measured as diffusivities, which we multiplied by our own heat capacities. For 19 oxide and nitride films the median was 0.8 too, but that range was 0.5 to 1.6, and it predicted the changes between one laboratory's films no better than assuming none. In–Zn and In–Ga–Zn oxides read 0.45 to 0.75, and no oxide of Hf or Zr could be checked. Other temperatures are nearly unchecked, and the cold values can be much lower still, as Si₃N₄'s was at 100 K.", "cautions": ["Some of these results are doubtful; see the notes after them."], "at_300_k_w_per_m_k": 1.18, "along_x_y_and_z_at_300_k_w_per_m_k": [1.06, 1.26, 1.21], "by_temperature_w_per_m_k": {"100 K": 0.45, "150 K": 0.713, "200 K": 0.913, "250 K": 1.06, "300 K": 1.18, "400 K": 1.33, "500 K": 1.43, "600 K": 1.49}, "notes_on_the_results": {"cautions": ["In this cell, halving or doubling the Gaussian changes the value at 100 K by 11%."]}}, "dielectric_response": {"method": "Perturbation theory in r²SCAN+rVV10 by our DFT code, on a shifted 2×2×2 mesh, with the ions' part from the harmonic modes at Γ. One soft mode can dominate that part in a cell.", "known_error": "These weren't themselves checked against measurements. In 356 oxide cells both constants were a median 2% above those of a method in VASP, whose static constant erred by about 25% against measured oxides. That one was 1.6 to 1.8 times too high for five of nine films with much La or Zr, and only 0.4 to 0.6 of the four highest measured constants, those of Nb₂O₅, SrTa₂O₆, LaLuO₃ and a bismuth borate.", "electronic_dielectric_constant": 3.59, "static_dielectric_constant": 7.85, "mean_born_charges_e": {"B": 1.89, "Ca": 2.39, "N": -2.34, "O": -1.95, "Si": 3.27}}, "run_times": ["r²SCAN+rVV10 relaxation, perturbation theory with a field and Allen–Feldman sums in our DFT code (99 atoms): 433 s on 16 vCPUs (AMD EPYC)."]}